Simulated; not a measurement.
{"title": "Selective deposition: binding and first reactions of SiMe₂(nOct)(NMe₂) [(dimethylamino)dimethyl(octyl)silane] on bare Mo(110)", "notation": "A star marks what is bound to the surface. Me is methyl, nOct is octyl and NMe₂ is dimethylamido.", "series": [{"series": "Selective deposition: SiMe₂(nOct)(NMe₂) [(dimethylamino)dimethyl(octyl)silane] on each surface", "what_changes": "the surface"}, {"series": "Selective deposition: each inhibitor on bare Mo(110)", "what_changes": "the inhibitor"}], "method": {"slab": "The slab was cut from the bulk crystal, with 4 atomic layers. The lowest 2 are held at the bulk's places. Its pattern was then repeated in a wider cell. For this record DFT relaxed all but the 44 held atoms of the slab's 88 (Mo₈₈), in a periodic cell of 12.96 by 13.34 Å at 117° (1.54 nm²) that is 30 Å high.", "dft": "Plane-wave PAW DFT, with a cutoff of 510 eV (around which the plane waves fade out), a 3×3 mesh of k-points shifted from Γ by 0.5 and 0.5 of a step, Gaussian smearing of 0.2 eV and a dipole correction. Each gas is one molecule in a box, at the same cutoff. Structures were converged on r²SCAN+rVV10's own forces, to 0.03 eV/Å unless a doubt says otherwise, by our optimiser, in which a learned potential only chooses the next point. Each energy is then a single point with a search for lower electronic states, magnetic ones included. The values in optB88-vdW, rev-vdW-DF2 and RPBE are such single points on r²SCAN+rVV10's structures, and not those methods' own minima or saddles. RPBE has no dispersion term, so can put a state that dispersion binds, as it does a large adsorbed molecule, far too high.", "search_for_poses": "Poses of the whole molecule were proposed by the learned potential PET-MAD-S 1.6.0 and another learned potential, from 240 starts and by brief heating. DFT relaxed 7 of the lowest. The bound state is the lowest that stayed whole, of those and of the reactions' own starts, and a lower one may exist.", "search_for_reactions": "The sorts of reaction were chosen by rule, from the molecule's groups and the face's sites. Each was searched with the potential PET-MAD (PET-MAD-S 1.6, learned from r²SCAN without spin), with D3(BJ) added, from many docked starts at a few sites of each kind and from the lowest poses, by climbing from half-made bonds and by driving them. DFT followed the likeliest paths of the likeliest sorts, going by their tops and by how firmly their products are held. A product is its own path's, and a lower one may lie at another site. A saddle has a negative curvature in DFT, and was followed down on both sides. No barrier was searched for between the gas, the bound state and a path's own start. A lower path, or another reaction altogether, may exist.", "warnings": "The optimiser's points go through the program's interface for dynamics, which can warn of a trajectory's energy whenever the search jumps to an unrelated structure. A real change of electronic state at a given structure shows against its single point, and is then listed as a doubt.", "states": "All of these are r²SCAN+rVV10's, unless a key names another method. An atom's number is its place in the cell, and a bonded neighbour is any atom within about 1.3 times the sum of the covalent radii, which at a saddle can be a mere contact. Energies count from the surface before the step, with any arriving gas far away. An imaginary wavenumber is from DFT's curvature along a direction that the optimiser's model gave, so its size is a lower limit. Where a molecule has no bound empty level, its LUMO is a state of its box. A d band's centre is taken from 10 eV below the Fermi level to 5 eV above. The dipole is the whole cell's, and is positive where its positive end is on top. Lists of vibrations hold the other atoms still, and so can give a smaller imaginary one. Positions are those of the molecule and the atoms that hold it, with the vacuum along +z."}, "known_errors": ["This method's transition states missed our check against measurements: r²SCAN+rVV10 put 18 of 19, mostly of small molecules on silicon and metals, lower against the gas than experiments do, and was off by 0.38 eV on average (76% of their mean size, or 3.7 decades in a rate at 250 °C), and rev-vdW-DF2 by 0.30 eV (59%). A second check judged r²SCAN+rVV10's mean errors by pass marks that we fixed beforehand. Its measurements are mostly of small molecules, and its desorptions mostly of weakly bound ones, near 200 K. The 55 free-energy barriers to desorption from metals were 22% off, mostly too high, which passes, but is no better than guessing one value for all (rev-vdW-DF2 was 30% off, mostly too low, and misses). Without Au and Ag r²SCAN+rVV10's error is 32%, which would miss. The 31 on bare oxides and graphite were 18% off, which passes (rev-vdW-DF2 was 29% off, and misses). The 20 prefactors of desorption were 1.5 decades off, mostly too high, which only just passes, but is no better than guessing one value for all. The 16 free-energy barriers to a first reaction on metals were 26% off, mostly too low, which misses (rev-vdW-DF2 was 26% off, mostly too low, and misses). The 14 free-energy barriers to a layer's decomposition on metals were 51% off, mostly too high, which misses, and is no better than guessing one value for all (rev-vdW-DF2 was 50% off, and misses). The worst was four times too high, in a perfect layer that left its fragments no free site, and 3 more layers gave no value. The 10 chances that a precursor reacts at a collision were 4.2 decades off, too high in 8, which misses, and is no better than guessing one value for all (rev-vdW-DF2 was 4.0 decades off, too high in 8, and misses). About half of those references are our estimates from the dose that saturates a face, whereas the calculation is for its best site. The 12 chances that H₂ or CH₄ reacts at a collision with a metal were 1.6 decades off, too high in 12, which passes (rev-vdW-DF2 was 1.0 decades off, too high in 10, and passes). The 43 full layers' densities were 27% off, which misses. On metals the outcome was right for 42 of 43 molecules that react on heating, and 18 of 27 that leave whole, which misses. Another 5 of its slowest cases hadn't ended. No rate was checked for a precursor of Mo, Ru or Hf, on a native oxide, or for any precursor on a layer.", "In r²SCAN+rVV10, 39 bound states moved by 0.02 eV on average (1% of the binding), and by 0.2 eV at most. The tops of 34 fastest reactions moved by 0.11 eV (11% of the barrier): four were lower by 0.1 to 0.5 eV, and three were higher, the worst by 0.8 and 1.2 eV. Once a slower reaction's top fell by 0.5 eV, which made it the fastest. Both searches share their potentials and their rules for sites, so they can miss the same path.", "Outside the rates, energies are electronic ones, extrapolated to no smearing, with no zero-point, thermal or entropy terms and no spin–orbit coupling. They hold for this slab and coverage, and the slab's size wasn't varied for this case.", "The face is one ideal slab, without steps, defects or impurities other than any that its description names, and it carries one such molecule in each cell.", "These are calculated steps on ideal slabs, and no forecast of whether or where a film grows, even where the methods agree. A rule that we built on such steps called 22 of 50 published cases of selective deposition rightly (44%), where always saying “no selectivity” gets 25."], "doubts": ["Some of these results are doubtful; see the notes after them."], "binding": {"value": {"quantity": "adsorption energy, which is negative where it binds. With its sign turned it's the barrier to desorption, if none lies in the way of adsorption", "eV": {"r²SCAN+rVV10": -2.14, "optB88-vdW": -2.0, "rev-vdW-DF2": -1.81, "RPBE": 0.94}, "agreement": "The slab's 3 methods with dispersion agree on the sign, and span 0.33 eV, or 15% of r²SCAN+rVV10's value. RPBE, without dispersion, has the opposite sign to r²SCAN+rVV10."}, "relaxed_poses_above_the_lowest_in_r²SCAN+rVV10_eV": "0.00, 0.08, 0.10, 0.10, 0.18, 0.51, 0.54. These are the relaxations' own energies, before any search for a lower magnetic state.", "held_by": "1 bond between its N and the face's Mo", "shortest_distances_Å": {"its N to the face's Mo": 2.42}, "its_most_stretched_bond": "Si–N, by 5%", "states": {"the surface alone": {"bonded_neighbours_Å": {"Mo68": "10 Mo at 2.65 to 3.14", "Mo88": "10 Mo at 2.65 to 3.14"}, "bader_charges_e": {"Mo68": -0.06, "Mo88": -0.06}, "work_function_eV": 4.75, "d_band_centres_from_the_fermi_level_eV": {"Mo68": -0.33, "Mo88": -0.33}, "dipole_e_Å": 0.1}, "the free molecule": {"bonded_neighbours_Å": {"Si89": "N124 1.73, C90 1.87, C94 1.87, C105 1.88", "N124": "C123 1.45, C125 1.45, Si89 1.73", "H126": "C123 1.10"}, "bader_charges_e": {"Si89": 3.01, "N124": -1.52, "H126": -0.03}, "homo_lumo_gap_eV": {"r²SCAN+rVV10": 4.69}}, "the bound molecule": {"bonded_neighbours_Å": {"Mo68": "10 Mo at 2.63 to 3.18", "Mo88": "N124 2.42, 10 Mo at 2.71 to 3.19", "Si89": "N124 1.83, C94 1.86, C105 1.87, C90 1.88", "N124": "C123 1.48, C125 1.48, Si89 1.83, Mo88 2.42", "H126": "C123 1.11"}, "bader_charges_e": {"Mo68": -0.02, "Mo88": 0.17, "Si89": 2.97, "N124": -1.44, "H126": -0.03, "sum over the atoms from the gas": -0.24}, "work_function_eV": 3.45, "dipole_e_Å": 1.19}}, "vibrations": {"method": "r²SCAN+rVV10, harmonic, with imaginary wavenumbers written as negative", "moving_atoms": "C12H29NSi", "zero_point_energy_less_the_reactants_eV": -0.09, "wavenumbers_per_cm": [3113, 3110, 3104, 3095, 3093, 3079, 3050, 3030, 3022, 3020, 3010, 3002, 2995, 2991, 2990, 2983, 2983, 2976, 2955, 2940, 2934, 2903, 2898, 2890, 2866, 2842, 2817, 2789, 2782, 1509, 1496, 1484, 1479, 1472, 1468, 1460, 1457, 1455, 1450, 1448, 1446, 1444, 1441, 1424, 1407, 1403, 1391, 1390, 1380, 1378, 1375, 1359, 1329, 1325, 1322, 1309, 1295, 1287, 1274, 1262, 1253, 1241, 1221, 1217, 1193, 1179, 1135, 1128, 1108, 1073, 1070, 1068, 1054, 1042, 1038, 1016, 1013, 997, 972, 903, 897, 896, 836, 819, 807, 768, 754, 737, 715, 704, 703, 677, 660, 613, 585, 485, 459, 449, 387, 376, 357, 343, 316, 299, 276, 259, 250, 248, 227, 214, 191, 181, 177, 170, 160, 143, 136, 130, 128, 108, 95, 88, 79, 70, 59, 48, 39, 33, 18]}, "positions_Å": "Mo68 4.19 11.30 12.58; Mo88 4.58 14.02 12.72; Si89 5.38 14.74 16.11; C90 5.00 14.37 17.91; H91 3.99 14.67 18.20; H92 5.69 14.96 18.52; H93 5.13 13.33 18.19; C94 5.01 16.53 15.79; H95 5.58 16.93 14.93; H96 3.95 16.76 15.64; H97 5.35 17.13 16.65; C98 14.44 9.25 16.37; C99 13.80 10.63 16.24; C100 12.29 10.58 16.34; C101 11.61 11.95 16.32; C102 10.09 11.86 16.39; C103 9.40 13.21 16.25; C104 7.88 13.11 16.21; C105 7.22 14.45 15.88; H106 15.53 9.29 16.23; H107 14.04 8.57 15.61; H108 14.24 8.81 17.35; H109 14.20 11.30 17.01; H110 14.08 11.08 15.27; H111 11.90 9.98 15.50; H112 11.99 10.04 17.24; H113 11.99 12.56 17.14; H114 11.90 12.48 15.39; H115 9.79 11.37 17.32; H116 9.75 11.20 15.57; H117 9.71 13.88 17.06; H118 9.74 13.69 15.32; H119 7.50 12.71 17.16; H120 7.61 12.37 15.43; H121 7.65 15.22 16.54; H122 7.57 14.79 14.88; C123 4.53 12.25 15.43; N124 4.29 13.68 15.10; C125 2.88 13.95 15.46; H126 3.84 11.61 14.84; H127 5.56 11.97 15.23; H128 4.29 12.03 16.48; H129 2.61 14.98 15.26; H130 2.68 13.70 16.51; H131 2.22 13.28 14.87"}, "reactions": [{"sort": "scission of one of its C–H bonds", "equation": "SiMe₂(nOct)(NMe₂) → C₁₂H₂₈NSi* + H*, by C–H scission", "reacting_bonds": {"where_the_path's_search_began": "at a C bonded to three H and one Si, over one Mo atom", "bonds_to_break": ["C94–H95"], "pairs_that_the_search_drew_together": ["H95–Mo79", "C94–Mo79"]}, "outcome": "One saddle was found on the path. The product has a lower form, which a learned potential found and DFT relaxed, and the way to it wasn't calculated. The reaction energy is that form's.", "doubts": ["Some of these results are doubtful; see the notes after them."], "values": [{"quantity": "barrier, from the bound molecule to the highest saddle", "eV": {"r²SCAN+rVV10": 0.48, "optB88-vdW": 0.56, "rev-vdW-DF2": 0.47, "RPBE": 0.65}, "agreement": "The slab's 3 methods with dispersion span 0.09 eV, or 19% of r²SCAN+rVV10's value."}, {"quantity": "energy of the highest saddle, from the reactants apart", "eV": {"r²SCAN+rVV10": -1.66, "optB88-vdW": -1.44, "rev-vdW-DF2": -1.35, "RPBE": 1.6}, "agreement": "The slab's 3 methods with dispersion agree on the sign, and span 0.31 eV, or 19% of r²SCAN+rVV10's value. RPBE, without dispersion, has the opposite sign to r²SCAN+rVV10."}, {"quantity": "reaction energy with all the products on the surface, from the reactants apart", "eV": {"r²SCAN+rVV10": -2.93, "optB88-vdW": -2.58, "rev-vdW-DF2": -2.51, "RPBE": 0.39}, "agreement": "The slab's 3 methods with dispersion agree on the sign, and span 0.42 eV, or 14% of r²SCAN+rVV10's value. RPBE, without dispersion, has the opposite sign to r²SCAN+rVV10."}], "states": [{"state": "the path's start", "is": "a minimum", "energy_eV": -2.14, "lengths_Å": {"C94–H95": 1.11, "H95–Mo79": 2.43, "C94–Mo79": 3.17}, "bonded_neighbours_Å": {"Mo79": "10 Mo at 2.66 to 3.16", "C94": "H96 1.09, H97 1.10, H95 1.11, Si89 1.86", "H95": "C94 1.11"}, "bader_charges_e": {"Mo79": -0.01, "C94": -0.8, "H95": -0.02, "sum over the atoms from the gas": -0.24}, "work_function_eV": 3.44, "dipole_e_Å": 1.2, "other_bonds_since_the_reactants": "Mo88–N124 formed"}, {"state": "the saddle", "is": "a saddle", "energy_eV": -1.66, "lengths_Å": {"C94–H95": 1.49, "H95–Mo79": 1.84, "C94–Mo79": 2.4}, "imaginary_wavenumber_per_cm": 1064, "bonded_neighbours_Å": {"Mo79": "H95 1.84, C94 2.40, 10 Mo at 2.69 to 3.18", "C94": "H96 1.09, H97 1.10, Si89 1.86, Mo79 2.40", "H95": "Mo79 1.84"}, "bader_charges_e": {"Mo79": 0.23, "C94": -1.02, "H95": -0.17, "sum over the atoms from the gas": -0.62}, "work_function_eV": 3.51, "dipole_e_Å": 1.14, "other_bonds_since_the_reactants": "Mo85–H122 and Mo88–N124 formed"}, {"state": "the path's end", "is": "a minimum", "energy_eV": -2.74, "lengths_Å": {"C94–H95": 2.87, "H95–Mo79": 1.93, "C94–Mo79": 2.29}, "bonded_neighbours_Å": {"Mo79": "H95 1.93, C94 2.29, 10 Mo at 2.67 to 3.18", "C94": "H97 1.10, H96 1.13, Si89 1.87, Mo79 2.29, Mo84 2.44", "H95": "Mo79 1.93, Mo78 2.01, Mo74 2.02"}, "bader_charges_e": {"Mo79": 0.38, "C94": -1.2, "H95": -0.49, "sum over the atoms from the gas": -1.2}, "work_function_eV": 3.68, "dipole_e_Å": 0.99, "other_bonds_since_the_reactants": "Mo74–H95, Mo78–H95, Mo84–C94, Mo84–H96 and Mo88–N124 formed"}, {"state": "the settled product", "bonded_neighbours_Å": {"Mo79": "H95 1.93, C94 2.30, 10 Mo at 2.66 to 3.18", "C94": "H97 1.11, H96 1.13, Si89 1.88, Mo79 2.30, Mo84 2.37", "H95": "Mo79 1.93, Mo78 2.00, Mo74 2.02"}, "bader_charges_e": {"Mo79": 0.36, "C94": -1.22, "H95": -0.49}, "work_function_eV": 3.61, "dipole_e_Å": 1.05}], "vibrations_at_its_top": {"method": "r²SCAN+rVV10, harmonic, with imaginary wavenumbers written as negative", "moving_atoms": "C12H29NSi", "zero_point_energy_less_the_reactants_eV": -0.24, "wavenumbers_per_cm": [3116, 3104, 3089, 3081, 3070, 3054, 3053, 3027, 3015, 3014, 3005, 2998, 2994, 2993, 2991, 2990, 2980, 2973, 2961, 2940, 2939, 2918, 2908, 2886, 2878, 2870, 2863, 2639, 1645, 1491, 1485, 1479, 1479, 1474, 1468, 1460, 1457, 1451, 1450, 1447, 1442, 1440, 1432, 1422, 1413, 1396, 1390, 1379, 1375, 1362, 1359, 1330, 1326, 1317, 1308, 1292, 1287, 1268, 1258, 1241, 1225, 1211, 1193, 1171, 1151, 1128, 1110, 1084, 1072, 1070, 1051, 1041, 1036, 1029, 1016, 1015, 996, 972, 930, 903, 899, 897, 821, 787, 781, 754, 726, 713, 701, 700, 678, 636, 595, 574, 487, 476, 453, 441, 392, 366, 350, 327, 322, 304, 295, 278, 259, 252, 228, 222, 203, 186, 174, 172, 155, 150, 133, 130, 126, 110, 101, 89, 76, 70, 53, 47, 42, 17, -1065]}, "positions_Å": {"the saddle": "Mo79 -1.93 4.81 12.71; Mo85 0.37 2.67 12.59; Mo88 -2.29 2.15 12.73; Si89 -1.30 3.30 15.74; C90 -1.60 3.33 17.60; H91 -2.59 3.72 17.85; H92 -0.87 4.00 18.05; H93 -1.49 2.36 18.08; C94 -1.65 5.00 15.08; H95 -1.06 5.81 13.98; H96 -2.65 5.37 15.33; H97 -0.97 5.64 15.67; C98 7.57 -2.46 16.40; C99 6.98 -1.07 16.24; C100 5.46 -1.06 16.35; C101 4.83 0.33 16.28; C102 3.31 0.29 16.37; C103 2.66 1.65 16.17; C104 1.13 1.59 16.12; C105 0.53 2.89 15.58; H106 8.65 -2.47 16.26; H107 7.15 -3.15 15.66; H108 7.35 -2.87 17.39; H109 7.41 -0.39 16.99; H110 7.26 -0.65 15.26; H111 5.05 -1.68 15.54; H112 5.16 -1.55 17.28; H113 5.25 0.97 17.07; H114 5.12 0.80 15.32; H115 3.01 -0.14 17.33; H116 2.94 -0.40 15.59; H117 2.98 2.36 16.94; H118 3.02 2.07 15.21; H119 0.73 1.35 17.11; H120 0.85 0.76 15.46; H121 0.96 3.73 16.15; H122 1.00 3.10 14.59; C123 -2.19 0.71 15.59; N124 -2.47 2.07 15.06; C125 -3.84 2.41 15.51; H126 -2.92 0.00 15.16; H127 -1.19 0.39 15.31; H128 -2.30 0.68 16.68; H129 -4.10 3.43 15.23; H130 -3.95 2.28 16.59; H131 -4.56 1.72 15.03", "the settled product": "Mo74 0.77 5.41 12.59; Mo78 -1.48 7.60 12.59; Mo79 -1.97 4.86 12.65; Mo84 -4.61 4.31 12.58; Mo88 -2.29 2.16 12.72; Si89 -2.43 3.84 15.68; C90 -3.27 4.00 17.36; H91 -4.36 3.96 17.28; H92 -3.01 4.97 17.78; H93 -2.95 3.24 18.07; C94 -3.36 4.95 14.48; H95 -0.83 6.05 13.65; H96 -4.41 4.56 14.65; H97 -3.41 5.97 14.92; C98 5.76 -0.86 16.03; C99 5.35 0.60 16.10; C100 3.87 0.78 16.37; C101 3.45 2.22 16.63; C102 1.95 2.36 16.77; C103 1.49 3.71 17.31; C104 -0.03 3.85 17.34; C105 -0.60 4.14 15.94; H106 6.81 -1.00 15.74; H107 5.15 -1.41 15.30; H108 5.61 -1.36 17.00; H109 5.94 1.12 16.88; H110 5.62 1.10 15.15; H111 3.31 0.38 15.50; H112 3.57 0.15 17.22; H113 3.95 2.58 17.54; H114 3.81 2.86 15.81; H115 1.57 1.57 17.44; H116 1.49 2.16 15.79; H117 1.90 3.84 18.32; H118 1.92 4.51 16.70; H119 -0.33 4.65 18.02; H120 -0.45 2.93 17.76; H121 -0.39 5.18 15.69; H122 -0.05 3.57 15.18; C123 -1.79 1.19 15.79; N124 -2.69 2.14 15.08; C125 -4.07 1.70 15.36; H126 -1.99 0.17 15.42; H127 -0.75 1.42 15.59; H128 -1.98 1.20 16.87; H129 -4.80 2.39 14.91; H130 -4.29 1.68 16.44; H131 -4.23 0.69 14.97"}, "notes_on_the_results": {"doubts": ["In the saddle the molecule comes within 2.6 Å of its periodic image, so the values are those of a crowded layer."]}}], "other_sorts_that_were_searched": [{"sort": "scission of its Si–NMe₂ bond", "equation": "SiMe₂(nOct)(NMe₂) → SiMe₂(nOct)* + NMe₂*", "outcome": "DFT followed it, but its top, its product or its rate was unsound, so its values are left out. As calculated it wasn't clearly faster than those that are given, though it might be."}], "rates": {"about": "Rates are by transition-state theory, from each named method's energies on r²SCAN+rVV10's structures, with a value for each temperature. The spread is the range of the methods' logarithms. rev-vdW-DF2 and optB88-vdW are close kin, so their agreement shows little. Gases are ideal, with their translation, rigid rotation, symmetry number and spin. Calculated vibrations are r²SCAN+rVV10's harmonic ones, of the whole molecule and of the surface's light atoms that it engages. A small imaginary one counts as real, and any under 50 cm⁻¹ is raised to that. Every site is taken to cover 0.2 nm², to match the calculated one, to ignore its neighbours and to trap each molecule that strikes it while it's empty. Desorption follows from that by detailed balance. “At once” marks a constant over kT/h, about 10¹³ s⁻¹, where this theory fails and no spread is given. A reaction's rate is how fast an unreacted site is converted for good, if that were its only reaction. A product can fall back until its by-product leaves, or until a further step uses it up, which is assumed to take a second. Only the time that a site spends unreacted is counted, so a rate can exceed that step's. An H atom that splits off an arriving molecule on a metal is assumed not to return. The rate includes the wait for a molecule, so it can't exceed the collisions, and methods that all reach that limit may still differ on the barrier. Tunnelling, other conformers and a weakly bound molecule's free gliding are left out, so the spread isn't the whole error. These are single steps on an ideal face, and not rates of growth.", "celsius": [150, 250, 350, 450], "gas_pressure_Pa": 10, "log10_collisions_with_a_site_per_second": [4.2, 4.2, 4.2, 4.1], "the_whole_molecule": {"vibrations": "calculated", "entropy_of_adsorption_J_per_mol_K_at_250_C_and_1_bar": -249, "desorption": {"log10_prefactor_per_second_at_250_C": 21.0, "arrhenius_activation_energy_eV_at_250_C": {"r²SCAN+rVV10": 2.17, "rev-vdW-DF2": 1.85, "optB88-vdW": 2.03}, "log10_rate_constant_per_second": {"r²SCAN+rVV10": [-5.0, 0.0, 3.4, 5.8], "rev-vdW-DF2": [-1.0, 3.2, 6.0, 8.0], "optB88-vdW": [-3.3, 1.4, 4.5, 6.7], "spread": [4.0, 3.2, 2.6, 2.2]}}, "log10_share_of_sites_taken_if_it_did_not_react": {"r²SCAN+rVV10": [0.0, 0.0, -0.1, -1.6], "rev-vdW-DF2": [0.0, 0.0, -1.9, -3.9], "optB88-vdW": [0.0, 0.0, -0.5, -2.6], "spread": [0.0, 0.0, 1.8, 2.3]}}, "reactions": [{"equation": "SiMe₂(nOct)(NMe₂) → C₁₂H₂₈NSi* + H*, by C–H scission", "note": "By r²SCAN+rVV10 at 450 °C its H could return within a second, so its rate holds only if that H is carried off.", "vibrations": "calculated", "over_its_transition_state_from_the_bound_molecule": {"log10_prefactor_per_second_at_250_C": 12.5, "arrhenius_activation_energy_eV_at_250_C": {"r²SCAN+rVV10": 0.35, "rev-vdW-DF2": 0.34, "optB88-vdW": 0.43}, "log10_rate_constant_per_second": {"r²SCAN+rVV10": [8.3, 9.1, 9.6, 10.0], "rev-vdW-DF2": [8.5, 9.2, 9.8, 10.1], "optB88-vdW": [7.4, 8.3, 9.0, 9.5], "spread": [1.1, 0.9, 0.8, 0.6]}}, "log10_reverse_rate_constant_per_second": {"r²SCAN+rVV10": [-0.9, 1.9, 3.8, 5.2], "rev-vdW-DF2": [0.3, 2.9, 4.7, 6.0], "optB88-vdW": [0.5, 3.1, 4.8, 6.1], "spread": [1.4, 1.2, 1.0, 0.9]}, "log10_chance_that_a_colliding_molecule_reacts_before_it_leaves": {"r²SCAN+rVV10": [0.0, 0.0, 0.0, 0.0], "rev-vdW-DF2": [0.0, 0.0, 0.0, 0.0], "optB88-vdW": [0.0, 0.0, 0.0, 0.0], "spread": [0.0, 0.0, 0.0, 0.0]}, "log10_rate_per_site_per_second": {"r²SCAN+rVV10": [4.2, 4.2, 4.2, 4.1], "rev-vdW-DF2": [4.2, 4.2, 4.2, 4.1], "optB88-vdW": [4.2, 4.2, 4.2, 4.1], "spread": [0.0, 0.0, 0.0, 0.0]}}]}, "notes_on_the_results": {"doubts": ["The bound molecule comes within 2.5 Å of its periodic image, so its energy includes that contact."]}, "run_times": ["placing of the adsorbate's starts, by geometry alone: 13 s on 4 vCPUs (Intel Xeon).", "relaxations with a learned potential, and not DFT, 2 runs (131 atoms): 2 to 43 s each on one shared H100.", "anneals by molecular dynamics, and relaxations with a learned potential, and not DFT, 3 runs (131 atoms): 17 to 82 s each on one shared H100.", "search for poses with the learned potential PET-MAD-S 1.6.0 and D3 (131 atoms): 1,672 s on 16 vCPUs (Intel Xeon).", "r²SCAN+rVV10 relaxation, with the learned potential PET-MAD choosing the steps, 10 runs (88 to 131 atoms): 127 to 973 s each on 32 vCPUs (AMD EPYC, Intel Xeon).", "r²SCAN+rVV10 single point, with a search for lower electronic states, 10 runs (88 to 131 atoms): 608 to 4,620 s each on 32 vCPUs (AMD EPYC, Intel Xeon).", "r²SCAN+rVV10 relaxation of a molecule in the DFT code, with the learned potential PET-MAD choosing the steps (43 atoms): 51 s on 16 vCPUs (AMD EPYC).", "r²SCAN+rVV10 single point of a molecule in the DFT code, with a search for lower electronic states (43 atoms): 42 s on 16 vCPUs (AMD EPYC).", "search for the step's paths with the learned potential PET-MAD and D3(BJ), 2 runs (131 atoms): 2,607 to 3,701 s each on 32 vCPUs (AMD EPYC).", "r²SCAN+rVV10 search for saddles and their ends in the DFT code, with the learned potential PET-MAD choosing the steps, 2 runs (131 atoms): 2,207 to 3,918 s each on 32 vCPUs (AMD EPYC).", "rev-vdW-DF2 single point, with a search for lower electronic states, 4 runs (88 to 131 atoms): 366 to 655 s each on 32 vCPUs (AMD EPYC, Intel Xeon).", "optB88-vdW single point, with a search for lower electronic states, 4 runs (88 to 131 atoms): 340 to 1,312 s each on 32 vCPUs (AMD EPYC, Intel Xeon).", "RPBE single point, with a search for lower electronic states, 4 runs (88 to 131 atoms): 451 to 1,079 s each on 32 vCPUs (Intel Xeon).", "rev-vdW-DF2 single point of a molecule in the DFT code, with a search for lower electronic states (43 atoms): 73 s on 16 vCPUs (Intel Xeon).", "optB88-vdW single point of a molecule in the DFT code, with a search for lower electronic states (43 atoms): 114 s on 16 vCPUs (Intel Xeon).", "RPBE single point of a molecule in the DFT code, with a search for lower electronic states (43 atoms): 48 s on 16 vCPUs (Intel Xeon).", "rev-vdW-DF2 single points on 3 structures in the DFT code, with a search for lower electronic states, 2 runs (131 atoms): 1,212 to 4,369 s each on 32 vCPUs (AMD EPYC, Intel Xeon).", "optB88-vdW single points on 3 structures in the DFT code, with a search for lower electronic states, 2 runs (131 atoms): 1,633 to 1,728 s each on 32 vCPUs (Intel Xeon).", "RPBE single points on 3 structures in the DFT code, with a search for lower electronic states, 2 runs (131 atoms): 1,022 to 1,300 s each on 32 vCPUs (AMD EPYC, Intel Xeon).", "r²SCAN+rVV10 force constants by finite differences in the DFT code, 36 runs (131 atoms): 929 to 4,546 s each on 32 vCPUs (AMD EPYC, Intel Xeon).", "r²SCAN+rVV10 force constants by finite differences in the DFT code, 2 runs (43 atoms): 1,389 to 2,913 s each on 16 vCPUs (AMD EPYC, Intel Xeon)."]}